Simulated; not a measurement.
{"formula": "FrTiVF6", "space_group": "Imma", "property": "lattice thermal conductivity", "of": {"temperature_K": 300}, "method": {"name": "harmonic phonons by finite displacements in r²SCAN+U", "program": "Our DFT code for the forces and phonopy 4.13 for the interpolation, with our own scripts for the force constants and sums", "known_error": "In our tests of r²SCAN, 11 of 136 crystals with a measured structure had an imaginary mode, and in 7 crystals whose lowest mode was at 20i to 73i cm⁻¹, VASP's lay within 9 cm⁻¹ of it."}, "notes": ["The vibrations are calculated without spin–orbit coupling, which can shift them with such heavy atoms.", "The remaining notes are on the crystal's structure and ground state.", "Nearly all the compounds of Fr from which the hull is built are copies of like elements' compounds, so a missing competing phase is likelier than usual.", "In our tests on five chlorides and bromides, the gap in r²SCAN with a U was up to 1.5 eV too narrow. We have tested no fluoride, whose gap may be several eV too narrow.", "r²SCAN+U can choose the wrong magnetic order, or give one to a crystal that really has none."], "caution": "Some of these results are doubtful; see the notes after them.", "structure": {"cell": {"a": 7.581, "b": 7.526, "c": 10.549}, "sites": [["Fr", "4e", 0, 0.25, 0.6203], ["Ti", "4a", 0, 0, 0], ["V", "4c", 0.25, 0.25, 0.25], ["F", "4e", 0, 0.25, 0.3252], ["F", "4e", 0, 0.25, 0.9311], ["F", "16j", 0.1892, 0.0495, 0.1216]], "relaxed_in": "r²SCAN+U (U = 1.4 eV on Ti and 1 eV on V)", "starting_structure": "a guess, made by putting other elements into another crystal's structure, with its cell estimated from like compounds, by learned potentials and a fit to DFT's volumes"}, "values": {"conductivity_W_per_m_K": null}, "ground_state": {"method": "r²SCAN+U", "program": "our DFT code", "energy_above_hull_meV_per_atom": 0, "magnetic_order": "ferromagnetic"}, "notes_on_the_results": {"notes": ["No conductivity was calculated, since the Boltzmann equation needs every phonon to be real.", "There are imaginary modes at 5 of the 5 wavevectors that were calculated. The lowest calculated mode is 66i cm⁻¹ at Γ. It has 100% of its kinetic energy on F. F moves furthest. So the crystal would distort at 0 K, unless zero-point motion prevents it. Heat can make such a structure stable, which harmonic phonons can't show."]}, "run_times": {"this_property": ["Our DFT code, r²SCAN+U single point, 77 runs (spin-polarised): from 50 s (18 atoms, 6×6×6 k-mesh) to 25 min (36 atoms, 108 k-points) on 16 vCPUs (Intel Xeon), summing to 16 h.", "Our DFT code, PBEsol+U single point, 5 runs (18 atoms, spin-polarised): from 19 s (16 k-points, light settings) to 1.7 min (5×5×5 k-mesh) on 4 vCPUs (Intel Xeon), summing to 3.7 min.", "Our DFT code, PBEsol+U search for the lowest filling of the orbitals, 2 runs (18 atoms, 2×2×2 k-mesh, spin-polarised, light settings): 16 s to 2.5 min each on 4 vCPUs (Intel Xeon).", "Our DFT code, PBEsol+U relaxation (18 atoms, 3×3×3 k-mesh, spin-polarised, 5 steps): 1.8 min on 4 vCPUs (Intel Xeon).", "Our DFT code, PBEsol+U single point with band energies, 2 runs (18 atoms, 5×5×5 k-mesh, spin-polarised): 42 s (bands at 56 k-points) and 43 s (bands at 20 k-points) on 16 vCPUs (Intel Xeon).", "Our DFT code, PBEsol+U DFPT permittivity and Born charges with their ground state (18 atoms, 72 k-points, 192-point k-mesh for the field's response in a reduced basis, spin-polarised): 7.0 min on 16 vCPUs (Intel Xeon).", "phonopy, phonon spectrum and thermal properties from given force constants (18 atoms): 10 s on 4 vCPUs (AMD EPYC).", "phonopy, phonon density of states from given force constants (18 atoms): 6 s on 4 vCPUs (AMD EPYC).", "Together these used 252 vCPU-hours."]}}